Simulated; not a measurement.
{"formula": "Na2LaYF8", "space_group": "I-4m2", "property": "orbital make-up of the electronic states", "method": {"name": "r²SCAN, with Löwdin's projections of the states", "program": "our DFT code", "known_error": "In our tests on 61 crystals, our DFT code and VASP agreed within 0.05 eV on a centre and 1 point on a share nine times in ten, but another choice of orbitals often changes a share by 10 to 60% of itself, and typically moves a centre by 0.1 eV, or by 0.3 for an early metal's d and 0.7 for a metal's p."}, "notes": ["Our DFT code projects the states on free atoms' orbitals, made orthogonal by Löwdin's method, and our own script averages over energy, so counts and shares are approximate.", "A shell's centre is the mean energy of the middle 80% of its filled states, over all its element's atoms, and its marks are the means around their 10% and 90% points. Its count includes its share of the bonds, so a formally empty shell has one too.", "What a shell has below the lowest energy that is counted, as in the 2s bands of N, O and F, is left out, so its count can be short.", "Energies are from the valence-band top, and states are counted down to −12 eV. A shell may have gaps between its marks, so its centre is a mean and needn't be a level. Weight in a distant band can pull a mark far out, and the centre too.", "The shares of the highest filled and the lowest empty state are means over any states that are degenerate with them. Those within 0.3 eV can differ, since a flatter band nearby can outweigh that state.", "The rest of the states lies in shells that aren't named, such as most elements' outer s, or in no orbital, as between the atoms. Most metals' empty p shells aren't projected on, so their neighbours' counts and shares take in part of that weight.", "The d shells of La and Y are wide enough to take in part of the neighbours' states, so their weight in the filled states can be too high.", "The f shell of La is empty in the free atom, so its count is mixed in from other states, and its weight in the filled states depends much on the projection.", "r²SCAN puts the empty f levels of La too low, so their share of the lowest empty states can be too high.", "The remaining notes are on the crystal's structure and ground state.", "The gap of a halide in r²SCAN is typically 25 to 35% too narrow, by our tests."], "values": {"filled_shells": {"La 5d": {"electrons_per_atom": 0.9, "centre_eV": -2.06, "lower_mark_eV": -2.6, "upper_mark_eV": -1.0}, "La 4f": {"electrons_per_atom": 0.2, "centre_eV": -1.12, "lower_mark_eV": -2.1, "upper_mark_eV": -0.4}, "Y 4d": {"electrons_per_atom": 0.9, "centre_eV": -2.1, "lower_mark_eV": -2.5, "upper_mark_eV": -1.3}, "F 2p": {"electrons_per_atom": 5.6, "centre_eV": -1.25, "lower_mark_eV": -2.3, "upper_mark_eV": -0.4}}, "shares_within_0.3_eV_of_the_valence_band_top_percent": {"F 2p": 98, "the rest": 1}, "shares_within_0.3_eV_of_the_conduction_band_bottom_percent": {"La 4f": 96, "F 2p": 1, "Y 4d": 1, "the rest": 1}, "shares_of_the_highest_filled_state_percent": {"F 2p": 100}, "shares_of_the_lowest_empty_state_percent": {"La 4f": 85, "Y 4d": 11, "F 2p": 2, "La 5d": 1, "the rest": 1}}, "structure": {"cell": {"a": 5.52, "c": 11.04}, "sites": [["Na", "2a", 0, 0, 0], ["Na", "2c", 0, 0.5, 0.25], ["La", "2b", 0, 0, 0.5], ["Y", "2d", 0, 0.5, 0.75], ["F", "16j", 0.2368, 0.2601, 0.6294]], "relaxed_in": "r²SCAN", "starting_structure": "a calculated one from the Alexandria database"}, "ground_state": {"method": "r²SCAN", "program": "our DFT code", "energy_above_hull_meV_per_atom": 26, "magnetic_order": "none"}, "run_times": {"this_property": ["Our DFT code, r²SCAN single point with density of states (12 atoms, 5×5×5 k-mesh, 11×11×11 k-mesh for the density of states): 23 s on 16 vCPUs (Intel Xeon)."]}}